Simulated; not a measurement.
{"formula": "Pb3Cr2(PO4)4", "space_group": "P2_1/c", "property": "a calculation that gave no result", "of": {"calculation": "magnetocrystalline anisotropy", "settings": {"functional": "r2SCAN", "self-consistent": false}}, "method": {"name": "magnetocrystalline anisotropy, for the crystal as relaxed in r²SCAN+U (U = 1 eV on Cr)", "program": "dft"}, "notes": ["The remaining notes are on the crystal's structure and ground state.", "In our tests on oxides, the gap in r²SCAN with a U missed measured ones by 0.5 eV on average, and was about as often too wide as too narrow.", "r²SCAN+U can choose the wrong magnetic order, or give one to a crystal that really has none."], "structure": {"cell": {"a": 8.97, "b": 9.004, "c": 9.311, "beta": 116.79}, "sites": [["Pb", "2a", 0, 0, 0], ["Pb", "4e", 0.2996, 0.2069, 0.5289], ["Cr", "4e", 0.248, 0.631, 0.2447], ["P", "4e", 0.0193, 0.6381, 0.8441], ["P", "4e", 0.4251, 0.5894, 0.6403], ["O", "4e", 0.0803, 0.0033, 0.7574], ["O", "4e", 0.0939, 0.7053, 0.7371], ["O", "4e", 0.1001, 0.2478, 0.6343], ["O", "4e", 0.1563, 0.5894, 0.0086], ["O", "4e", 0.3133, 0.0428, 0.1281], ["O", "4e", 0.3881, 0.0461, 0.7592], ["O", "4e", 0.3914, 0.6507, 0.4764], ["O", "4e", 0.4096, 0.7171, 0.7439]], "relaxed_in": "r²SCAN+U (U = 1 eV on Cr)", "starting_structure": "a measured one from the Crystallography Open Database"}, "ground_state": {"method": "r²SCAN+U", "program": "dft", "energy_above_hull_meV_per_atom": 0, "magnetic_order": "antiferromagnetic"}, "notes_on_the_results": {"notes": ["The anisotropy is not settled, since the spins' response to spin–orbit coupling comes out unstable. An unstable response may be the method's fault, or the calculated collinear order may be no minimum."]}, "run_times": {"this_calculation": ["r²SCAN single point with force-theorem magnetic anisotropy, stopped by an error, 3 runs (50 atoms, 20 k-points, spin-polarised): 2.8 to 4.8 min each on 16 vCPUs (AMD EPYC), summing to 11 min."]}}